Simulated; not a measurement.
{"formula": "KTaI3Cl3", "space_group": "R3m", "property": "effective masses", "method": {"name": "r²SCAN+rVV10 without spin–orbit coupling or phonons, as the bare bands' conductivity masses, averaged over each edge's carriers at 300 K", "program": "The DFT code and BoltzTraP2 26.3.1", "known_error": "In our tests against HSE06 with spin–orbit coupling, r²SCAN's mean masses were 8% off for the electrons of 12 semiconductors and 13% off for the holes of nine, which were mostly too light."}, "notes": ["A carrier's mass is the harmonic mean over directions.", "The distance to the next band is the least at one k-point, among the states within 0.1 eV of the edge.", "Spin–orbit coupling on its heavy atoms can change the masses markedly.", "Spin–orbit coupling splits a degenerate valence top, and can make the holes' density-of-states mass lighter.", "Coordinates of k are in the reciprocal axes of the conventional cell.", "The remaining notes are on the crystal's structure and ground state.", "The gap of a halide in r²SCAN+rVV10 is typically 25 to 35% too narrow, by our tests.", "With spin–orbit coupling a gap in r²SCAN+rVV10 is usually too narrow, so it needn't be nearer the real one than the gap without."], "caution": "The crystal's structure or ground state is in some doubt; see the notes after the results.", "structure": {"cell": {"a": 7.801, "c": 17.716}, "sites": [["K", "3a", 0, 0, 0], ["Ta", "3a", 0, 0, 0.2357], ["I", "9b", 0.1652, 0.8348, 0.3261], ["Cl", "9b", 0.1902, 0.8098, 0.8264]], "relaxed_in": "r²SCAN+rVV10", "starting_structure": "a calculated one, made by putting other elements into a structure from the Materials Project or the Crystallography Open Database and relaxing it with the learned potential PET-OMat"}, "values": {"electron_mass_mₑ": 1.4, "electron_masses_by_direction_mₑ": {"in the ab plane": 1.4, "along c": 1.5}, "electron_density_of_states_mass_mₑ": 6.2, "effective_density_of_conduction_states_at_300_K_per_cm3": 3.9e+20, "conduction_bottom_at": "zone-boundary point k = (0, 0.5, 1)", "distance_to_the_next_conduction_band_eV": 0.0, "hole_mass_mₑ": 1.2, "hole_masses_by_direction_mₑ": {"in the ab plane": 0.88, "along c": 2.9}, "hole_density_of_states_mass_mₑ": 3.1, "effective_density_of_valence_states_at_300_K_per_cm3": 1.4e+20, "valence_top_at": "Γ", "distance_to_the_next_valence_band_eV": 0.0}, "ground_state": {"method": "r²SCAN+rVV10", "program": "dft", "energy_above_hull_meV_per_atom": 68, "magnetic_order": "none"}, "notes_on_the_results": {"notes": ["The conduction band comes within 0.02 eV of its bottom at Γ too.", "Two bands meet at the valence top, to within 5 meV.", "The remaining notes are on the crystal's structure and ground state.", "The crystal's relaxation moved far from the starting structure."]}, "run_times": {"this_property": ["r²SCAN+rVV10 single point with band energies (8 atoms, 3×3×3 k-mesh, bands at 31 k-points): 28 s on 4 vCPUs (Intel Xeon).", "r²SCAN+rVV10 single point with band energies, 4 runs (8 atoms, 3×3×3 k-mesh): from 17 s (bands at 195 k-points) to 41 s (bands at 320 k-points) on 16 vCPUs (Intel Xeon), summing to 1.8 min.", "BoltzTraP2, band interpolation and Boltzmann transport (8 atoms, 6 bands, 450 irreducible k-points): 5 s on 4 vCPUs (AMD EPYC).", "Together these used 31 vCPU-minutes."]}}